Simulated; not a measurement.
{"formula": "NiZn2", "space_group": "P4/mmm", "property": "plasma frequency and Fermi velocity", "method": {"name": "r²SCAN", "program": "The DFT code and BoltzTraP2 26.3.1", "known_error": "In our tests on 28 metals, its plasma frequencies missed the measured ones by 13% in the median and were mostly too high, most of all in the magnets Fe and FeSn, at 1.7 and 2.6 times the measured."}, "notes": ["BoltzTraP2 interpolated the bands from 405 irreducible k-points. The sums over the Fermi surface are at 300 K, without spin–orbit coupling. The plasma frequency is Drude's, unscreened. All electrons are taken to have one mean free path λ, which isn't calculated. Correlations that make electrons heavier are left out."], "values": {"plasma_frequency_eV": 6.77, "rms_fermi_velocity_1e5_m_per_s": 8.95, "resistivity_times_mean_free_path_1e-16_ohm_m2": 9.96, "lowest_plasma_frequency_eV": 5.49, "highest_plasma_frequency_eV": 7.33, "resistivity_times_mean_free_path_along_best_axis_1e-16_ohm_m2": 8.5, "resistivity_times_mean_free_path_along_worst_axis_1e-16_ohm_m2": 15.2}, "structure": {"cell": {"a": 4.11, "c": 2.587}, "sites": [["Ni", "1a", 0, 0, 0], ["Zn", "2e", 0, 0.5, 0.5]], "relaxed_in": "r²SCAN", "starting_structure": "a calculated one, made by putting other elements into a structure from the Materials Project or the Crystallography Open Database and relaxing it with the learned potential PET-OMat"}, "ground_state": {"method": "r²SCAN", "program": "dft", "energy_above_hull_meV_per_atom": 37, "magnetic_order": "none"}, "notes_on_the_results": {"notes": ["The plasma frequency is 7.33 eV in the ab plane and 5.49 along c, with a root mean square of 6.77. On their own k-mesh, these sums have 0.32 states per eV and atom at the Fermi level.", "The resistivity times λ is 8.50 × 10⁻¹⁶ Ω m² in the ab plane and 15.2 along c, with a harmonic mean of 9.96."]}, "run_times": {"this_property": ["r²SCAN single point with band energies, 3 runs (3 atoms, 980 k-points): from 6 s (bands at 320 k-points) to 9 s (bands at 405 k-points) on 4 vCPUs, summing to 23 s.", "BoltzTraP2, band interpolation and Boltzmann transport, 2 runs (3 atoms, 3 bands): 7 s (165 irreducible k-points) and 8 s (405 irreducible k-points) on 4 vCPUs (Intel Xeon).", "Together these used 2.5 vCPU-minutes."]}}